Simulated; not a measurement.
{"molecule": "Cu(NEt2)", "what": "The cross section and rate for the ionisation of (diethylamido)copper by electrons, with its polarisability, in the gas", "formula": "C4H10CuN", "ligands": {"NEt2": "diethylamido"}, "about": "Each species is calculated as one molecule in vacuum, in its lowest form found. Molecules are chosen to fill series, and some have never been made.", "series": ["The ions of M(NEt2), in the gas", "The ions of CuX, in the gas"], "method": {"structure": "The lowest form found of the neutral, a singlet, from starts that the learned potential OrbMol-v2 proposed. It was relaxed in ωB97X-D3(BJ), in PySCF.", "cross_section": "The binary-encounter-Bethe (BEB) model of Kim and Rudd (Phys. Rev. A 50, 3954), a formula with no fitted constant, on the binding and kinetic energies of Hartree–Fock orbitals from PySCF 2.15.1. Those are in def2-TZVP. The level with the largest share (98%) of the orbital that ωB97X-D3(BJ)'s ion lacks is moved to ωB97M-V's vertical ionisation energy, as is any that lies above that, and the others keep Hartree–Fock's energies, which are often too deep. The rates depend strongly on those levels, so they're rougher than the peak. It's the total over all the ions that a collision gives, but leaves out excitation followed by autoionisation. Orbitals of like energies are listed together. Atoms beyond Ne have that basis uncontracted, and SBKJC core potentials, after Huo and Kim (Chem. Phys. Lett. 319, 576). Ionisation from those cores is left out.", "on_G₀W₀'s_levels": "The same sum, on ωB97X-D3(BJ)'s orbitals in that basis, with their binding energies from PySCF's G₀W₀ (density-fitted, by analytic continuation), and with no level moved. Each estimates a band of the photoelectron spectrum, without spin–orbit coupling, though beyond about 20 eV a real band often breaks up into satellites. Levels that DFT puts deeper than 40 eV only keep DFT's energies, and are marked so. A level's make-up is Löwdin's, in the free atoms' orbitals.", "dipole_and_polarisability": "ωB97M-V without its VV10 term, in PySCF, with all electrons in x2c-TZVPPall and diffuse functions. The polarisability is the electronic part alone, from the dipole in small static fields."}, "checks_against_measurements": ["On 1 measured peak cross section of a transition metal's compound, BEB on Hartree–Fock's levels is off by 0.30 Å² (2.0%), but that is too few to judge. BEB on G₀W₀'s levels is off by 9.7%.", "The rates, and the cross sections away from the peak, aren't checked.", "On 23 measured first photoelectron bands of transition metals' compounds (mostly closed shells), G₀W₀ is off by a mean of 0.25 eV (2.6%) and at most 0.7 eV, which passes the limit of 5% that was set beforehand. Their deeper levels aren't checked.", "On 16 measured polarisabilities (of hydrides, halides, three metallocenes and OsO4), ωB97M-V is off by a mean of 0.31 Å³ (3.6%), which passes the limit of 6% that was set beforehand, as do its trends. It had no case like this one, so this counts as unchecked."], "vertical_ionisation_energy_eV": {"ωB97M-V": 6.78, "PBE0-D3(BJ)": 6.7, "r²SCAN-D4": 6.73, "B2GP-PLYP-D3(BJ)": 6.88, "CCSD(T)": 6.89}, "Hartree–Fock_orbitals_[binding_eV,kinetic_eV,electrons]": [[7.5, 49.6, 2, "moved to the ionisation energy"], [9.9, 80.3, 2], [12.1, 50.9, 2], [12.3, 32.1, 2], [12.8, 133.2, 2], [13.0, 75.0, 2], [13.3, 120.2, 2], [13.5, 226.8, 2], [13.5, 253.3, 2], [13.7, 183.2, 4], [14.6, 73.6, 2], [15.0, 53.6, 2], [15.6, 26.0, 2], [16.4, 38.3, 2], [16.6, 27.5, 2], [20.6, 37.5, 2], [21.8, 37.0, 2], [25.3, 38.8, 2], [27.3, 35.7, 2], [30.9, 44.9, 2], [92.0, 137.1, 6], [140.7, 72.0, 2], [305.0, 436.0, 8], [421.0, 601.9, 2]], "BEB_cross_section_Å²": {"8 eV": 0.298, "10 eV": 0.789, "12 eV": 1.34, "15 eV": 2.72, "20 eV": 5.79, "30 eV": 10.5, "50 eV": 14.8, "70 eV": 16.1, "100 eV": 16.1, "200 eV": 13.7, "500 eV": 8.6, "1000 eV": 5.4}, "its_peak": {"eV": 84, "Å²": 16.3}, "BEB_rate_coefficient_for_Maxwellian_electrons_m³_per_s": {"kT = 2 eV": {"value": 9.5e-16, "with_the_methods'_highest_and_lowest_ionisation_energies": [8.9e-16, 9.9e-16]}, "kT = 3 eV": {"value": 4.9e-15, "with_the_methods'_highest_and_lowest_ionisation_energies": [4.7e-15, 5e-15]}, "kT = 5 eV": {"value": 2.4e-14, "with_the_methods'_highest_and_lowest_ionisation_energies": [2.4e-14, 2.4e-14]}, "kT = 10 eV": {"value": 1.1e-13, "with_the_methods'_highest_and_lowest_ionisation_energies": [1.1e-13, 1.1e-13]}}, "on_G₀W₀'s_levels": {"G₀W₀_levels_[binding_eV,kinetic_eV,electrons,make-up]": [[6.9, 60.6, 2, "68% N 2p"], [8.7, 140.9, 2, "45% Cu 3d, 23% N 2p"], [10.0, 252.9, 6, "97% Cu 3d"], [10.2, 228.6, 2, "88% Cu 3d"], [11.0, 119.1, 2, "39% Cu 3d, 25% C 2p"], [11.6, 45.9, 2, "69% C 2p"], [11.8, 32.2, 2, "51% C 2p, 46% H 1s"], [12.7, 34.0, 4, "52% C 2p, 38% H 1s"], [13.6, 43.7, 2, "49% C 2p, 32% H 1s"], [14.0, 37.3, 2, "66% C 2p"], [14.8, 25.4, 2, "64% C 2p, 31% H 1s"], [15.3, 32.8, 2, "56% C 2p"], [15.5, 25.5, 2, "59% C 2p, 25% H 1s"], [18.5, 37.5, 2, "32% C 2p, 27% H 1s"], [19.6, 38.4, 2, "39% C 2s, 34% H 1s"], [22.3, 39.7, 2, "42% C 2s, 28% H 1s"], [23.9, 36.7, 2, "57% C 2s, 25% H 1s"], [26.5, 45.8, 2, "37% N 2s, 34% C 2s"], [78.7, 137.0, 6, "100% Cu 3p", "DFT's"], [122.5, 71.9, 2, "99% Cu 3s", "DFT's"], [279.2, 435.5, 8, "99% C 1s", "DFT's"], [390.6, 601.5, 2, "100% N 1s", "DFT's"]], "BEB_cross_section_Å²": {"8 eV": 0.212, "10 eV": 0.685, "12 eV": 1.44, "15 eV": 3.45, "20 eV": 7.41, "30 eV": 13.1, "50 eV": 17.9, "70 eV": 19.1, "100 eV": 18.9, "200 eV": 15.8, "500 eV": 9.86, "1000 eV": 6.18}, "its_peak": {"eV": 80, "Å²": 19.2}, "BEB_rate_coefficient_for_Maxwellian_electrons_m³_per_s": {"kT = 2 eV": 9.5e-16, "kT = 3 eV": 5.5e-15, "kT = 5 eV": 2.9e-14, "kT = 10 eV": 1.4e-13}, "agreement": "Its first level, at 6.93 eV, is 2% above ωB97M-V's vertical ionisation energy. Its peak is 18% above that on Hartree–Fock's levels, and its rate at kT = 3 eV is 13% above theirs."}, "in_ωB97M-V": {"dipole_moment_D": 2.7, "mean_polarisability_Å³": 13.6}, "atoms_in_ωB97X-D3(BJ)_Å": "Cu 0.000 0.000 0.000; C -1.091 -2.807 -0.316; C -0.309 -2.352 -1.541; N 0.551 -1.228 -1.248; C 1.276 -0.760 -2.407; C 2.149 0.446 -2.085; H -0.403 -3.043 0.512; H -1.700 -3.700 -0.529; H -1.777 -2.010 0.026; H -1.024 -2.133 -2.368; H 0.307 -3.203 -1.902; H 1.928 -1.575 -2.788; H 0.599 -0.503 -3.254; H 2.745 0.763 -2.956; H 1.526 1.307 -1.777; H 2.838 0.211 -1.258", "run_times": ["ωB97X-D3(BJ) relaxations of a neutral species, with its vibrations, and its single points in four functionals and with spin–orbit coupling, and its ions at that structure, its Hartree–Fock orbitals and its dipole in small fields, in PySCF (16 atoms): 519 s on 8 vCPUs (AMD EPYC).", "ωB97X-D3(BJ) single points of a neutral and its cation, with the neutral's Hartree–Fock orbitals and G0W0 levels, in PySCF (16 atoms): 169 s on 4 vCPUs (Intel Xeon)."]}